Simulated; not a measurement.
{"subject": "Diffusion of one Mg adatom on monolayer 1T-HfSe₂", "series": ["Adatoms on monolayer 1T-HfSe₂, in which the adatom changes", "Mg adatoms on free-standing monolayers, in which the monolayer changes"], "substrate": "The cell has Hf₁₆Se₃₂ and one adatom, in 15.02 × 15.02 Å at 60°, and is 18.6 Å high. The sheet is free-standing, with no atom held, and its unstrained r²SCAN+rVV10 lattice constant is 3.755 Å. The clean slab was relaxed in each semilocal method, also from one random shake, which found nothing lower by over 0.02 eV.", "method": {"r²SCAN+rVV10": "Plane-wave PAW in the DFT code, with a cutoff of 450 eV (the middle of a smooth one), 2 × 2 k-points centred on Γ, Gaussian smearing of 0.01 eV extrapolated to zero, and a dipole correction. Spin is collinear, with a free moment. Each site and saddle is converged to 0.03 eV/Å on DFT's own forces, and each saddle's DFT curvature along its path is negative or nearly zero, unless a doubt says otherwise. Forces had an SCF tolerance of 1e-6 eV an atom, which is looser than the default. Each energy had the default, and the program's search for lower electronic states.", "rev-vdW-DF2": "Converged in the same way at its own lattice constant (-0.1%), with a cutoff of 420 eV. Its points began at r²SCAN+rVV10's, and it had no search of its own for other sites or paths.", "PBEsol": "Converged in the same way at its own lattice constant (-1.2%), with a cutoff of 420 eV. Its points began at r²SCAN+rVV10's, and it had no search of its own for other sites or paths.", "HSE06+D3(BJ)": "Single points on r²SCAN+rVV10's structures, at 420 eV, with the search for lower electronic states. D3 has its published weights, under which its coefficients can jump along a path, so the barriers are HSE06's without it. Only each route's highest saddle was repeated.", "search": "The learned potential PET-MAD-S v1.6.0 and then PET-OMAD-S v1.0.0, corrected to this case's 18 r²SCAN+rVV10 points, proposed the structures. From 8 unlike places it found 2 sites and traced 2 paths between sites. Exchange with the surface's atoms isn't covered. Every energy here is DFT's, but which sites a saddle joins, and the stability of each point in other directions, rest on that corrected potential.", "left_out": "The energies have no zero-point or thermal part, and no spin–orbit coupling. The cell is neutral, and the surface has no defects but those named."}, "known_errors": ["Against 87 measured barriers on flat faces, mostly of metals, r²SCAN+rVV10's median error is 26% (0.08 eV), more often too high than too low, which misses our mark of 20%. Between cases that share an adatom or a substrate and differ by over 0.1 eV, it has the right order in 169 of 186 pairs, with a mean error of 47% of the mean difference. The measurements have errors too, and those of different laboratories sometimes differ severalfold. Only 9 of them aren't on metals (Ge(001), Si(001), TiO2(110), graphene), and there the median error is 31% (0.09 eV), or 26% in PBEsol.", "Against 26 measured adsorption energies of metal atoms, nearly all on metals, r²SCAN+rVV10's median error is 26% (0.53 eV; always guessing the measured median gives 15%), and it binds too strongly in 21. That misses our mark of 10%.", "A harder search from other starts, begun on another potential, was made for 10 random cases of this sort. It changed 1 of 8 barriers by over 0.03 eV (+0.03 eV), and 1 more had a value in only one of the searches. Rearranged structures are only met by chance, and it met one over 0.1 eV below the usual search's lowest in none of those cases. In one its lowest site was 0.4 eV (15%) higher.", "In 5 random cases on sheets, a wider cell changed barriers by a mean of 0.01 eV (2% of their mean size) and at most 0.02 eV, and adsorption energies by a mean of 0.03 eV (1% of their mean size) and at most 0.08 eV. In 1 case the larger cell gave no barrier."], "meanings": "An adsorption energy is from the clean slab and the free atom, and is negative where the atom binds. A barrier for hopping is the highest saddle on the lowest route that was found from the adatom's lowest site to a copy of it, less that site's energy. A structure counts as rearranged, and not as a site, if an atom of the slab has left its place, or if the adatom lies over 2 Å below where it would touch the slab from above (by covalent radii).", "doubts": ["Some of these results are doubtful; see the notes after them."], "energies_eV": {"barrier for hopping, in the easiest direction": {"r²SCAN+rVV10": 0.377, "rev-vdW-DF2": 0.382, "PBEsol": 0.539, "HSE06": 0.302}, "adsorption energy": {"r²SCAN+rVV10": -1.352, "rev-vdW-DF2": -1.154, "PBEsol": -1.584, "HSE06+D3(BJ)": -1.205}}, "agreement_between_methods": ["The barrier for hopping spans 0.237 eV among these 4 methods, or 59% of their mean size.", "The adsorption energy spans 0.430 eV among these 4 methods, or 32% of their mean size.", "They agree on the sign of each energy that more than one of them gives."], "rates_per_second": {"about": "At 25, 100, 250 and 400 °C, for crossing one copy of that saddle from the site that its barrier counts from, by transition-state theory with no tunnelling or recrossing. Every method takes r²SCAN+rVV10's prefactors, which treat the adatom alone, on a held slab, as a quantum harmonic oscillator. The prefactors haven't been checked against measurements, and an error of 0.1 eV in a barrier changes a rate 49-fold at 25 °C and 5.6-fold at 400 °C.", "hopping, in the easiest direction": {"prefactor": "1.7e13, 1.6e13, 1.6e13, 1.5e13 (from vibrations of 6.6, 8.6 and 8.6 THz at the site, and 5.6 and 5.8 THz across the saddle)", "r²SCAN+rVV10": "7.3e6, 1.3e8, 3.7e9, 2.3e10", "rev-vdW-DF2": "6.0e6, 1.1e8, 3.3e9, 2.1e10", "PBEsol": "1.3e4, 8.6e5, 1.0e8, 1.4e9", "HSE06": "1.4e8, 1.4e9, 1.9e10, 8.5e10", "fastest_over_slowest": "1.0e4, 1.6e3, 1.9e2, 59"}}, "routes_in_r²SCAN+rVV10": {"barrier for hopping, in the easiest direction": "Routes of this height span the whole plane. On the corrected potential one of them has 2 moves, of 2.2 and 2.2 Å, and advances by (1.9, 3.3) Å."}, "sites_and_saddles_in_r²SCAN+rVV10": {"lowest site": {"place": "the site above a chalcogen of the lower plane", "nearest_neighbours_A": "3 Se at 2.45, 3 Hf at 3.50", "height_over_the_clean_slab's_outermost_atom_A": 1.05, "most_displaced_atom_of_the_slab": "Hf, by 0.11 Å", "adatom's_Bader_charge_e": 1.65, "adatom's_Hirshfeld_moment_muB": 0.01, "cell's_moment_muB": 0.5, "atoms_around_the_adatom_A": "Mg 0.00 0.00 0.00; Se 1.93 -1.11 -1.01; Se 0.00 2.23 -1.01; Se -1.93 -1.11 -1.01; Hf 1.94 1.12 -2.69; Hf 0.00 -2.24 -2.69; Hf -1.94 1.12 -2.69; Se 0.00 0.00 -4.13"}, "saddle of the hop": {"energy_over_the_lowest_site_eV": 0.377, "place": "1.0 Å from the site above Hf", "nearest_neighbours_A": "2 Se at 2.61, 1 Se at 3.61, 1 Hf at 3.63", "height_over_the_clean_slab's_outermost_atom_A": 1.76, "most_displaced_atom_of_the_slab": "Hf, by 0.16 Å", "adatom's_Bader_charge_e": 1.03, "adatom's_Hirshfeld_moment_muB": 0.69, "cell's_moment_muB": 1.0, "adatom's_rough_share_of_the_motion_along_the_path": 0.96, "atoms_around_the_adatom_A": "Mg 0.00 0.00 0.00; Se 0.98 1.60 -1.80; Se -0.90 -1.65 -1.80; Se -2.72 1.57 -1.77; Hf -0.92 0.53 -3.48; Se 2.84 -1.64 -1.75"}, "other site 1": {"energy_over_the_lowest_site_eV": 0.163, "place": "the site above Hf", "nearest_neighbours_A": "3 Se at 2.49, 1 Hf at 3.07", "height_over_the_clean_slab's_outermost_atom_A": 1.2, "most_displaced_atom_of_the_slab": "Hf, by 0.31 Å", "adatom's_Bader_charge_e": 1.63, "adatom's_Hirshfeld_moment_muB": 0.0, "cell's_moment_muB": 0.5, "atoms_around_the_adatom_A": "Mg 0.00 0.00 0.00; Se -1.87 1.08 -1.23; Se 0.00 -2.16 -1.23; Se 1.87 1.08 -1.23; Hf 0.00 0.00 -3.07; Se -3.74 -2.16 -1.18; Se 0.00 4.32 -1.18; Se 3.74 -2.16 -1.18"}}, "clean_surface": {"band_edges_on_a_Γ_centred_3x3_mesh_from_the_vacuum_eV": {"r²SCAN+rVV10": [-5.9, -4.94], "HSE06+D3(BJ)": [-6.1, -4.78]}, "the_same_at_the_k_points_of_the_adatom's_runs,_which_can_miss_the_edges": {"r²SCAN+rVV10": [-5.9, -4.95], "HSE06+D3(BJ)": [-6.1, -4.78]}}, "free_atom": {"moment_muB": {"r²SCAN+rVV10": 0.0, "rev-vdW-DF2": 0.0, "PBEsol": 0.0, "HSE06+D3(BJ)": 0.0}}, "notes_on_the_results": {"doubts": ["In r²SCAN+rVV10 the lowest site, saddle of the hop and other site 1 have partly filled or nearly touching levels, so the energy and moment there may depend on the cell and the k-mesh, and no polaron was sought.", "For the saddle of the hop, the program warned in HSE06+D3(BJ) of changed filling.", "For the lowest site and saddle of the hop, the program warned in HSE06+D3(BJ) of excitonic instability.", "For the lowest site and saddle of the hop, the program warned in HSE06+D3(BJ) that the state's uneven filling of the k-points may be an artefact of exact exchange.", "In HSE06+D3(BJ) the lowest site and saddle of the hop have partly filled or nearly touching levels, so the energy and moment there may depend on the cell and the k-mesh, and no polaron was sought."]}, "run_times": ["r²SCAN+rVV10 scan of a sheet's lattice constant in the DFT code (3 atoms): 20 s on 8 vCPUs (AMD EPYC).", "r²SCAN+rVV10 relaxation of a clean slab (48 atoms): 264 s on 16 vCPUs (AMD EPYC).", "search for sites and paths on the learned potential PET-MAD-S v1.6.0 (49 atoms): 55 s on 8 vCPUs (Intel Xeon).", "r²SCAN+rVV10 single points that steer the search in the DFT code, 6 runs (49 atoms): 10 to 20 s each on one H100.", "search for sites and paths on the learned potential PET-OMAD-S v1.0.0, corrected to the DFT points so far, 4 runs (49 atoms): 56 to 98 s each on 8 vCPUs (Intel Xeon).", "r²SCAN+rVV10 points that settle a minimum, and its search for lower states, in the DFT code, 2 runs (49 atoms): 38 to 51 s each on one H100.", "r²SCAN+rVV10 points that settle a saddle, and its search for lower states, in the DFT code (49 atoms): 43 s on one H100.", "r²SCAN+rVV10 single point of a clean slab, with the search for lower states, in the DFT code (48 atoms): 236 s on 16 vCPUs (AMD EPYC).", "r²SCAN+rVV10 states of a free atom in the DFT code (1 atoms): 36 s on 8 vCPUs (AMD EPYC).", "r²SCAN+rVV10 single point of a clean slab, for its band edges, in the DFT code (48 atoms): 9 s on one H200.", "r²SCAN+rVV10 single points for the adatom's vibrations in the DFT code, 2 runs (49 atoms): 27 to 34 s each on one H100.", "rev-vdW-DF2 scan of a sheet's lattice constant in the DFT code (3 atoms): 25 s on 8 vCPUs (AMD EPYC).", "rev-vdW-DF2 relaxation of a clean slab, 2 runs (48 atoms): 17 to 152 s each on 16 vCPUs (AMD EPYC).", "rev-vdW-DF2 single point of a clean slab, with the search for lower states, in the DFT code (48 atoms): 123 s on 16 vCPUs (AMD EPYC).", "rev-vdW-DF2 states of a free atom in the DFT code (1 atoms): 15 s on 8 vCPUs (AMD EPYC).", "rev-vdW-DF2 points that settle a minimum, and its search for lower states, in the DFT code, 2 runs (49 atoms): 25 to 28 s each on one H100.", "rev-vdW-DF2 points that settle a saddle, and its search for lower states, in the DFT code (49 atoms): 33 s on one H100.", "PBEsol scan of a sheet's lattice constant in the DFT code (3 atoms): 18 s on 8 vCPUs (AMD EPYC).", "PBEsol relaxation of a clean slab, 2 runs (48 atoms): 10 to 121 s each on 16 vCPUs (AMD EPYC).", "PBEsol single point of a clean slab, with the search for lower states, in the DFT code (48 atoms): 105 s on 16 vCPUs (AMD EPYC).", "PBEsol states of a free atom in the DFT code (1 atoms): 6 s on 8 vCPUs (AMD EPYC).", "PBEsol points that settle a minimum, and its search for lower states, in the DFT code, 2 runs (49 atoms): 23 to 25 s each on one H100.", "PBEsol points that settle a saddle, and its search for lower states, in the DFT code (49 atoms): 34 s on one H100.", "HSE06+D3(BJ) single point of a clean slab, with the search for lower states, in the DFT code (48 atoms): 45 s on one H200.", "HSE06+D3(BJ) states of a free atom in the DFT code (1 atoms): 37 s on 8 vCPUs (AMD EPYC 9755).", "HSE06+D3(BJ) single point of a clean slab, for its band edges, in the DFT code (48 atoms): 15 s on one H200.", "HSE06+D3(BJ) single points, with the search for lower states, in the DFT code (49 atoms): 189 s on one H100."]}